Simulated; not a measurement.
{"formula": "C3N", "space_group": "Cmmm", "property": "band gap", "method": {"name": "HSE06, without phonons or spin–orbit coupling", "program": "dft", "known_error": "In our tests HSE06 closed several narrow gaps, of up to 0.3 eV, and an optical one of 0.75 eV. A zero can also be false where the real crystal has a lower symmetry."}, "notes": ["The calculation keeps the crystal's symmetry, so it could miss a gap that needs orbitals or charges to order, or atoms to pair."], "caution": "The crystal's structure or ground state is in some doubt; see the notes after the results.", "values": {"band_gap_eV": 0.0}, "structure": {"cell": {"a": 4.252, "b": 7.363, "c": 6.331}, "sites": [["C", "4g", 0.1667, 0, 0], ["C", "8p", 0.1667, 0.3334, 0], ["N", "4j", 0, 0.4256, 0.5]], "relaxed_in": "r²SCAN+rVV10", "starting_structure": "a calculated one from the Open Quantum Materials Database"}, "ground_state": {"method": "r²SCAN+rVV10", "program": "dft", "energy_above_hull_meV_per_atom": 18, "band_gap_eV": 0.0, "magnetic_order": "none"}, "notes_on_the_results": {"notes": ["The bands touch, cross or nearly do, so any gap is under 0.05 eV.", "The band edges aren't followed once the gap has closed, so how far the bands overlap or have crossed is unknown.", "The remaining notes are on the crystal's structure and ground state.", "The ground state's bands, in r²SCAN+rVV10, touch or overlap only slightly, and that functional can close a real gap."]}, "run_times": {"this_property": ["HSE06 single point with band energies (8 atoms, 180 k-points, bands at 3 k-points): 45 s on 16 vCPUs (AMD EPYC)."]}}